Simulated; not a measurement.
{"property": "formation energy and charge levels of a defect in a 2D semiconductor or insulator", "host": "monolayer WSe₂ (2H)", "formula": "WSe2", "defect": "an adatom of Zn", "symbol": "Zn_ad", "series": ["Adatoms on monolayer WSe₂, with what is put in changing", "Monolayers with Zn as an adatom, with the host changing"], "method": "Plane-wave PAW DFT in our DFT code, on a free-standing monolayer that repeats only in its plane, with no symmetry and no vibrations. r²SCAN+rVV10 made 92 rough relaxations in a cell of 48 sites at one k-point, from different sites, remade bonds, random moves and net spins, and from the lowest neutral shapes among 120 relaxations in the learned potential PET-MAD and in another. r²SCAN+rVV10 relaxed the lowest few at each charge in the main cell of 108 sites at Γ, and HSE06, which has no dispersion here, relaxed the lowest few of those, and each charge's shape at the next. r²SCAN+rVV10 also tried HSE06's lowest. rev-vdW-DF2 relaxed only r²SCAN+rVV10's lowest, or failing that HSE06's. Each of these three functionals has its own lattice, which is held. Forces were brought under 0.025 eV/Å. The charges from −2 to +2 were tried. The screened hybrid is a single point on HSE06's structure. It is r²SCAN with a share of exact exchange that follows the sheet's calculated screening, from 6% at short range to 100% at long range. Spin–orbit coupling is only in the values that name it, which are single points with any moment along the normal. Each listed charge's lowest state in the main cell was tested by our DFT code's search for lower electronic states. A charged cell is corrected to a lone defect by our own form of the dielectric-slab correction (after Komsa and others, Phys. Rev. X 4, 031044), with r²SCAN+rVV10's static polarisabilities and the far atoms' potentials.", "lab_check_and_known_error": "This kind missed its lab check for levels, sites and ionisation energies, and passed it for the type of doping. The levels were measured by tunnelling in Mo and W dichalcogenides on substrates, while these sheets are free, and are themselves uncertain by 0.1 to 0.35 eV. With spin–orbit shifts added, HSE06's one-electron levels missed 21 measured depths by 0.30 eV on average (14% of the gap, against a mark of 10%), mostly by being shallower, and ordered 87% of clearly different pairs rightly. Its charge transition levels missed 12 by 0.29 eV (15%), the screened hybrid's by 0.27 (14%), and both ordered only 55% rightly. HSE06 had the measured type of doping in 24 of 26 cases, and the site, shape or spin in 10 of 14, some of them measured on thicker crystals, and two hosts' ionisation energies missed by 3% on average. Before doubtful measurements were set aside those were 25 of 29, 10 of 15 and, for three hosts, 6%. No formation energy was checked against a measurement. In r²SCAN+rVV10, and mostly in Mo and W dichalcogenides, a cell about twice as large moved formation energies and levels by 0.02 eV on average (under 1% of the mean energy or gap), though a shallow carrier's can move by 0.2. In that functional VASP repeated 49 formation energies to 0.02 eV on average (0.7% of their mean size), and 99 levels to under 0.01 eV (0.3% of the gap). In 59 cases from across this kind, a search with three times the starts found an HSE06 state that was over 0.1 eV lower (4% of a typical gap) at 10 of 195 charges, by up to 0.85 eV, though at none in a Mo or W dichalcogenide.", "definitions": "A defect counts as named while its guests stay near their sites and no other atom leaves its own by most of a bond. Other defects of the same atoms, such as swaps, weren't searched in full. Charge transition levels are thermodynamic, between the lowest shapes and spins found at each charge, and include the weakly screened energy of charging a sheet in vacuum. Of the band gaps, only the screened hybrid's and G₀W₀'s have that energy too, so a level just beyond another method's edge (a negative depth) can be inside a free sheet's gap. The screened hybrid's depths can be a few tenths of an eV too large, as its gap is mostly wider than G₀W₀'s and lacks spin–orbit coupling. A substrate or a dielectric would narrow the gap, and make donors and acceptors shallower. A carrier spreads over the cell if its mean weight on the outer half of the atoms is over 60% of that on all. A charge that is only such a carrier isn't counted, and a method that doesn't hold a charge has no value for its levels. A defect that is positive at mid-gap acts as a donor, and one that is negative as an acceptor, while a neutral one may still be a deep trap. There two charges are given where a level lies within 0.1 eV, and a neutral defect's spread carrier counts as given up. The screening length is 2π times the in-plane polarisability. One-electron levels are Kohn–Sham eigenvalues above that method's valence band, aligned by the far atoms with no charge correction. They're among the ten bands on either side of the last filled one, less those that spread over the cell. Without spin or spin–orbit coupling each holds two electrons. HSE06's solid reservoirs have r²SCAN+rVV10's cells, which are scaled to its own minimum unless they hold layers, chains or molecules. In a limit that is rich in one of the host's elements, the monolayer sets the other's, and no further compound is considered. A method in which the monolayer is unstable against its elements has no such limits. Heights count from the bent sheet, and nearest atoms are in Å from the defect's middle, with z along the normal. Moments are Hirshfeld's. A small v is a vacancy.", "notes": ["Zn_ad(0) is counted, in r²SCAN+rVV10 and the runs that start from it, with another shape. There: One Zn lies 2.87 Å beyond the sheet's outer plane of atoms, in line with a site of W along the normal, with 3 Se at 3.44 Å. No covalent bond's length joins the Zn to the sheet.", "In HSE06 the level to the charge +2 lies well inside the valence band, and isn't listed.", "At the charge -1, r²SCAN+rVV10 didn't hold a further electron at the defect.", "At the charge -2, r²SCAN+rVV10 didn't hold a further electron at the defect.", "In the screened hybrid the charge +1 is stable over less than 0.15 eV, which is within the method's error."], "host_values": {"lattice_constants_Å": {"HSE06": [3.287], "r²SCAN+rVV10": [3.299], "rev-vdW-DF2": [3.304]}, "bonds_in_HSE06_Å": {"W–Se": [2.52]}, "band_gap_eV": {"HSE06": 2.08, "screened hybrid": 2.58, "r²SCAN+rVV10": 1.7, "rev-vdW-DF2": 1.6, "r²SCAN+rVV10 with spin–orbit coupling": 1.41, "G₀W₀ from r²SCAN, on HSE06's structure": 2.35}, "valence_band_from_the_vacuum_eV": {"HSE06": -5.47, "screened hybrid": -5.77, "r²SCAN+rVV10": -5.34, "rev-vdW-DF2": -5.31, "r²SCAN+rVV10 with spin–orbit coupling": -5.09}, "static_screening_length_in_r²SCAN+rVV10_Å": 44.1, "formation_energy_eV_per_formula_unit": {"HSE06": -1.94, "r²SCAN+rVV10": -1.62, "rev-vdW-DF2": -1.48}}, "formation_energy_when_neutral_eV": {"caution": "Some of these results are doubtful; see the notes after them.", "from hcp Zn": {"HSE06": 1.15, "r²SCAN+rVV10": 1.5, "rev-vdW-DF2": 0.95}, "notes_on_the_results": {"caution": ["At the charge 0, r²SCAN+rVV10 has another shape or spin than HSE06, and rev-vdW-DF2 starts from that."]}}, "energy_released_as_the_free_neutral_atom_joins_the_sheet_eV": {"HSE06": 0.03, "r²SCAN+rVV10": 0.18, "rev-vdW-DF2": 0.15}, "charge_with_the_Fermi_level_at_mid_gap": {"HSE06": "0", "screened hybrid": "0", "r²SCAN+rVV10": "0", "rev-vdW-DF2": "0"}, "charges_stable_within_the_gap": {"HSE06": [0], "screened hybrid": [1, 0]}, "charge_transition_levels": [{"transition": "(+1/0)", "caution": "Some of these results are doubtful; see the notes after them.", "from_the_vacuum_eV": {"HSE06": -5.83, "screened hybrid": -5.72, "r²SCAN+rVV10": -5.65, "r²SCAN+rVV10 with spin–orbit coupling": -5.63}, "above_the_valence_band_eV": {"HSE06": -0.36, "screened hybrid": 0.05, "r²SCAN+rVV10": -0.3, "r²SCAN+rVV10 with spin–orbit coupling": -0.55}, "below_the_conduction_band_eV": {"HSE06": 2.43, "screened hybrid": 2.53, "r²SCAN+rVV10": 2.0, "r²SCAN+rVV10 with spin–orbit coupling": 1.96}, "notes_on_the_results": {"caution": ["At the charge 0, r²SCAN+rVV10 has another shape or spin than HSE06, and rev-vdW-DF2 starts from that. At the charge +1 the carrier is lower when spread over the cell in HSE06, where a higher state that holds it is counted."]}}], "agreement_of_the_methods": "HSE06, r²SCAN+rVV10 and rev-vdW-DF2 agree on the sign of the formation energy from the elements, and span 0.55 eV, or 37% of the largest. HSE06, screened hybrid, r²SCAN+rVV10 and rev-vdW-DF2 agree on its charge at mid-gap. From the vacuum, the 3 functionals' (+1/0) levels span 0.18 eV, or 9% of HSE06's gap.", "states": [{"charge": 1, "method": "HSE06", "net_spin_μB": 1, "structure": "One Zn lies 1.87 Å beyond the sheet's outer plane of atoms, in line with a site of W along the normal, with 3 Se at 2.69 Å.", "largest_moments_μB": ["Zn 0.60"], "Bader_charges_e": ["Zn +0.57"], "one_electron_levels_in_the_gap_eV": {"HSE06": ["0.59: down, empty, 49% on Zn, 27% on Se, 24% on W"], "r²SCAN+rVV10 with spin–orbit coupling": ["0.20: empty"]}, "charge_correction_eV": 0.82, "nearest_atoms": ["Zn 0.00 0.00 3.55", "Se 0.00 1.92 1.67", "Se 1.66 -0.96 1.67", "Se -1.66 -0.96 1.67", "W 0.00 0.00 0.02"], "next_states_found": [{"higher_by_eV": {"HSE06": 0.02}, "net_spin_μB": 1, "structure": "One Zn lies 2.00 Å beyond the sheet's outer plane of atoms, in a hollow, with 3 Se at 2.77 Å."}]}, {"charge": 0, "method": "HSE06", "net_spin_μB": 0, "structure": "One Zn lies 3.52 Å beyond the sheet's outer plane of atoms, in line with a site of W along the normal, with 3 Se at 3.99 (×2) and 4.01 Å. No covalent bond's length joins the Zn to the sheet.", "Bader_charges_e": ["Zn +0.03"], "one_electron_levels_in_the_gap_eV": {"HSE06": [], "r²SCAN+rVV10 with spin–orbit coupling": []}, "nearest_atoms": ["Zn 0.00 0.00 5.18", "Se -0.01 1.89 1.66", "Se 1.63 -0.96 1.66", "Se -1.66 -0.96 1.66", "Se 3.27 1.89 1.66", "W -0.01 -0.01 0.01", "Se -3.30 1.89 1.66", "Se -0.01 -3.81 1.66"]}], "lowest_neutral_shapes_of_the_search": [{"method": "r²SCAN+rVV10, roughly, in the small cell", "above_the_lowest_eV": 0.0, "net_spin_μB": 0, "structure": "One Zn lies 2.90 Å beyond the sheet's outer plane of atoms, in line with a site of W along the normal, with 3 Se at 3.47 Å. No covalent bond's length joins the Zn to the sheet."}, {"method": "r²SCAN+rVV10, roughly, in the small cell", "above_the_lowest_eV": 0.02, "net_spin_μB": 0, "structure": "One Zn lies 2.99 Å beyond the sheet's outer plane of atoms, in a hollow, with 3 Se at 3.52 and 3.55 (×2) Å. No covalent bond's length joins the Zn to the sheet."}], "run_times": ["r²SCAN+rVV10 single point in our DFT code (48 atoms): 18 s on 4 vCPUs (AMD EPYC).", "r²SCAN+rVV10 rough relaxations of the search, up to eight in turn, in our DFT code, 18 runs (49 atoms): 64 to 3,962 s each on 4 vCPUs (AMD EPYC 9755).", "relaxations with a learned potential, and not DFT (49 atoms): 2 s on one shared H100.", "relaxations with the learned potential PET-MAD, and not DFT (49 atoms): 88 s on 16 vCPUs (AMD EPYC).", "r²SCAN+rVV10 single point in our DFT code, 5 runs (108 to 109 atoms): 36 to 121 s each on 16 vCPUs (AMD EPYC, AMD EPYC 9755).", "r²SCAN+rVV10 relaxation in our DFT code, 13 runs (109 atoms): 96 to 514 s each on 16 vCPUs (AMD EPYC 9755, Intel Xeon 6975P-C).", "HSE06 single point in our DFT code (108 atoms): 14 s on one H200.", "HSE06 relaxation in our DFT code, 10 runs (109 atoms): 14 to 25 s each on one H100.", "HSE06 search for a lower electronic state in our DFT code, 4 runs (109 atoms): 36 to 57 s each on one H100.", "r²SCAN+rVV10 search for a lower electronic state in our DFT code, 5 runs (109 atoms): 314 to 808 s each on 16 vCPUs (AMD EPYC 9755, Intel Xeon 6975P-C).", "screened hybrid single point in our DFT code (108 atoms): 24 s on one H100.", "screened hybrid single point with a search for a lower electronic state in our DFT code, 3 runs (109 atoms): 42 to 86 s each on one H100.", "rev-vdW-DF2 single point in our DFT code (108 atoms): 27 s on 16 vCPUs (AMD EPYC).", "rev-vdW-DF2 relaxation with a search for a lower electronic state in our DFT code, 3 runs (109 atoms): 99 to 757 s each on 16 vCPUs (AMD EPYC 9755, Intel Xeon 6975P-C).", "r²SCAN+rVV10 spin–orbit single point in our DFT code (108 atoms): 14 s on one H100.", "r²SCAN+rVV10 spin–orbit single point with a search for a lower electronic state in our DFT code, 3 runs (109 atoms): 22 to 41 s each on one H100."]}